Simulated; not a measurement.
{"formula": "C32H28F6N8O4Zn", "space_group": "P-1", "property": "effective masses", "method": {"name": "r²SCAN+rVV10 without spin–orbit coupling or phonons, as the bare bands' conductivity masses, averaged over each edge's carriers at 300 K", "program": "The DFT code and BoltzTraP2 26.3.1"}, "notes": ["A carrier's mass is the harmonic mean over directions.", "The distance to the next band is the least at one k-point, among the states within 0.1 eV of the edge.", "A density-of-states mass gives the effective density of states at 300 K, and can lie under the conductivity mass where a band isn't parabolic.", "Values are capped at 50 mₑ. A heavier mass is only rough, and the interpolation's noise can make it far too light.", "Coordinates of k are in the reciprocal axes of the conventional cell.", "The remaining notes are on the crystal's structure and ground state.", "The gap in r²SCAN+rVV10 is typically 20 to 30% too narrow, by our tests."], "caution": "Some of these results are doubtful; see the notes after them.", "values": {"electron_mass_mₑ": 6.3, "electron_masses_by_direction_mₑ": {"at 3° from a": 2.6, "at 3° from the normal to the ac plane": 20, "at 4° from the normal to the ab plane": 27}, "electron_density_of_states_mass_mₑ": 7.0, "effective_density_of_conduction_states_at_300_K_per_cm3": 4.7e+20, "conduction_bottom_at": "zone-boundary point k = (0.5, 0, 0.5)", "distance_to_the_next_conduction_band_eV": 0.0, "hole_mass_mₑ": 23, "hole_masses_by_direction_mₑ": {"at 6° from [1−10]": 15, "at 9° from c": 23, "at 14° from [110]": "over 50"}, "hole_density_of_states_mass_mₑ": 12, "effective_density_of_valence_states_at_300_K_per_cm3": 1e+21, "valence_top_at": "zone-boundary point k = (0.5, 0.5, 0)", "distance_to_the_next_valence_band_eV": 0.0}, "structure": {"cell": {"a": 8.549, "b": 9.189, "c": 11.257, "alpha": 83.12, "beta": 69.02, "gamma": 68.01}, "sites": [["Zn", "1a", 0, 0, 0], ["C", "2i", 0.0108, 0.3094, 0.3957], ["C", "2i", 0.018, 0.184, 0.2063], ["C", "2i", 0.0958, 0.6302, 0.0623], ["C", "2i", 0.1036, 0.9067, 0.608], ["C", "2i", 0.1063, 0.9844, 0.703], ["C", "2i", 0.1611, 0.5715, 0.5238], ["C", "2i", 0.2204, 0.5133, 0.103], ["C", "2i", 0.2278, 0.5923, 0.3933], ["C", "2i", 0.2574, 0.4424, 0.58], ["C", "2i", 0.2694, 0.7339, 0.0894], ["C", "2i", 0.3583, 0.0917, 0.8795], ["C", "2i", 0.3898, 0.4853, 0.3182], ["C", "2i", 0.4188, 0.3354, 0.5053], ["C", "2i", 0.4676, 0.5081, 0.1774], ["C", "2i", 0.4843, 0.3565, 0.3749], ["C", "2i", 0.4674, 0.9915, 0.2329], ["O", "2i", 0.2606, 0.0107, 0.9149], ["O", "2i", 0.3383, 0.2202, 0.9177], ["N", "2i", 0.0232, 0.8004, 0.6673], ["N", "2i", 0.0306, 0.9262, 0.8184], ["N", "2i", 0.1283, 0.7673, 0.0537], ["N", "2i", 0.3292, 0.5814, 0.12], ["H", "2i", -0.0159, 0.6263, 0.0408], ["H", "2i", 0.0897, 0.3663, 0.3213], ["H", "2i", 0.0926, 0.2423, 0.4532], ["H", "2i", 0.0885, 0.2484, 0.1352], ["H", "2i", 0.1535, 0.914, 0.5058], ["H", "2i", 0.1597, 0.0755, 0.6963], ["H", "2i", 0.1518, 0.6929, 0.35], ["H", "2i", 0.2058, 0.4259, 0.682], ["H", "2i", 0.2498, 0.3889, 0.1131], ["H", "2i", 0.3329, 0.814, 0.0929], ["H", "2i", 0.3913, 0.7288, 0.6836], ["H", "2i", 0.444, 0.6053, 0.8694], ["H", "2i", 0.4936, 0.2346, 0.5482], ["H", "2i", 0.4539, 0.4159, 0.8416], ["F", "2i", 0.3475, 0.9185, 0.2678], ["F", "2i", 0.3829, 0.1398, 0.2031], ["F", "2i", 0.4954, 0.999, 0.662]], "relaxed_in": "r²SCAN+rVV10", "starting_structure": "a measured one from the Crystallography Open Database"}, "ground_state": {"method": "r²SCAN+rVV10", "program": "dft", "energy_above_hull_meV_per_atom": 280, "magnetic_order": "none"}, "notes_on_the_results": {"notes": ["Holes, whose edge lies at the zone-boundary point k = (0.5, 0.5, 0): 14.8 mₑ at 6° from [1−10], 23.1 at 9° from c and 56 at 14° from [110], with a harmonic mean of 23.2. Their density-of-states mass, with all bands and valleys, is 12.0 mₑ. At the edge's own wavevector, the next band lies 0.11 eV lower. Among the states within 0.1 eV of the edge, that vertical distance falls to zero.", "HSE06 puts the valence top at zone-boundary point k = (0.5, 0.5, 0.5), so the holes' masses may differ from these."], "on_the_method": {"known_error": "We have no test on bands as narrow as its electrons' and holes', whose masses depend strongly on the functional, and whose real carriers often hop as small polarons."}}, "run_times": {"this_property": ["r²SCAN+rVV10 single point with band energies, 5 runs (79 atoms, 18 k-points): from 27 s (bands at 38 k-points) to 1.8 min (bands at 320 k-points) on 16 vCPUs (AMD EPYC), summing to 5.6 min.", "BoltzTraP2, band interpolation and Boltzmann transport (79 atoms, 13 bands, 459 irreducible k-points): 6 s on 4 vCPUs (AMD EPYC).", "Together these used 91 vCPU-minutes."]}}